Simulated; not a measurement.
{"formula": "Zn7P10", "space_group": "Fdd2", "property": "piezoelectric response", "method": {"name": "r²SCAN, from the Berry phases and stresses of strained cells, the Born charges and the vibrations at Γ, at 0 K", "program": "dft", "known_error": "In our tests of r²SCAN on three crystals like wurtzite, d₃₃ was 2 to 20% from the measured one, and a soft crystal's coefficients, or those whose electrons' and atoms' parts largely cancel, can be much further off."}, "notes": ["The coefficients are the independent ones of one domain, in Voigt's notation, with x along a and y in the plane of a and b. e is for a held strain, and d for a free crystal. Both change sign in the inverted crystal.", "The remaining notes are on the crystal's structure and ground state.", "The gap in r²SCAN is typically 20 to 30% too narrow, by our tests."], "structure": {"cell": {"a": 21.507, "b": 26.074, "c": 4.36}, "sites": [["Zn", "8a", 0, 0, 0], ["Zn", "16b", 0.0002, 0.2019, 0.4709], ["Zn", "16b", 0.1117, 0.2896, 0.6666], ["Zn", "16b", 0.1204, 0.4226, 0.2698], ["P", "16b", 0.036, 0.1376, 0.821], ["P", "16b", 0.0416, 0.0611, 0.6375], ["P", "16b", 0.0439, 0.4402, 0.8615], ["P", "16b", 0.0497, 0.3696, 0.5967], ["P", "16b", 0.0798, 0.2482, 0.2149]], "relaxed_in": "r²SCAN", "starting_structure": "a calculated one from the Materials Cloud three-dimensional crystals database, as copied in the data set Massive Atomic Diversity"}, "values": {"largest_longitudinal_e_C_per_m2": 0.51, "largest_longitudinal_d_pC_per_N": 7.2, "largest_shear_d_pC_per_N": 8.0, "size_of_hydrostatic_d_pC_per_N": 3.5, "largest_longitudinal_g_mV_m_per_N": 45.2, "largest_thickness_coupling_k2_percent": 1.6, "largest_shear_thickness_coupling_k2_percent": 1.4, "largest_clamped_film_e31f_C_per_m2": 0.4, "largest_harvesting_figure_GPa": 1.0, "e_C_per_m2": {"e15": -0.09, "e24": -0.17, "e31": 0.1, "e32": -0.16, "e33": -0.51}, "d_pC_per_N": {"d15": -1.6, "d24": -2.7, "d31": 3.6, "d32": 0.2, "d33": -7.2}, "elastic_constants_GPa": {"C11": 146, "C12": 43.7, "C13": 60.0, "C22": 145, "C23": 47.3, "C33": 101, "C44": 63.3, "C55": 57.8, "C66": 45.1}}, "ground_state": {"method": "r²SCAN", "program": "dft", "energy_above_hull_meV_per_atom": 71, "magnetic_order": "none"}, "notes_on_the_results": {"notes": ["The longitudinal e is largest in size along c, at −0.51 C/m². Of that, −0.06 comes from the electrons with the atoms held, and −0.45 from the atoms' shifts, to which the vibration at 81 cm⁻¹ (83% Zn and 17% P, by kinetic energy) gives −0.26.", "A plate's most nearly longitudinal thickness vibration has a coupling k² of up to 1.6%, with the plate's normal along c. Along it, the static permittivity with the cell held is 17.6, and the stiffness against stretching is 101 GPa. A shear thickness vibration's k² is up to 1.4%, with the normal along (x, y, z) = (0.54, 0.00, 0.84). Its motion is along (x, y, z) = (0.72, 0.00, −0.69), with an e of 0.27 C/m² in size and a stiffness at zero field of 32.3 GPa. The static permittivity along that normal is 17.8.", "In a film that its substrate holds in the plane, the transverse coefficient e₃₁,f, which is the charge on its faces for a stretch in the plane, is up to 0.40 C/m² in size, with the film's normal along c. With that normal, e₃₁,f is +0.40 C/m² for a stretch along (x, y, z) = (1.00, 0.00, 0.00), against +0.08 for one across that. Of the +0.40, +0.11 comes from the electrons with the atoms held, and +0.29 from the atoms' shifts, to which the vibration at 81 cm⁻¹ (83% Zn and 17% P, by kinetic energy) gives +0.25. The harvesting figure e₃₁,f²/ε is up to 1.00 GPa, with the normal along c, where the film's relative permittivity is 17.9.", "In size, the largest longitudinal d is 7.2 pC/N, along c. The largest voltage coefficient g of a plate with electrodes on its faces, which is d over the free crystal's permittivity, both along its normal, is 45.2 mV m/N, along c. The largest shear coefficient of any cut is 8.0 pC/N in size, with the field along (x, y, z) = (0.60, 0.00, 0.80), and the shear in a plane that contains the field. The hydrostatic coefficient, which is the polarisation that an equal pressure on all sides gives, is 3.5 pC/N in size. For a field along the polar axis, in whichever sense gives the larger result, the least of the three principal strain coefficients is −3.6 pC/N."]}, "run_times": {"this_property": ["r²SCAN DFPT Γ-point phonons, permittivity and Born charges with their ground state (34 atoms, 36 k-points, 243-point k-mesh for the density and further k-points of its own for the field's response): 6.6 min on 16 vCPUs (AMD EPYC).", "r²SCAN single point with Berry-phase polarisation, 7 runs (34 atoms, 8×8×8 k-mesh): 1.7 to 5.2 min each on 16 vCPUs (Intel Xeon), summing to 24 min.", "Together these used 8.2 vCPU-hours."]}}